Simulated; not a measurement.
{"formula": "NiRh4Al3", "space_group": "P4/mmm", "property": "magnetic ground state among collinear orders", "method": {"name": "r²SCAN", "program": "our DFT code", "known_error": "On metals of V to Ni other than oxides and halides in our tests, it told rightly whether a magnet has a net moment or is an antiferromagnet in 82 of 96, made strong magnets' net moments 14% too large on average, and gave moments to 13 of 22 that have no magnetic order. Its competing phases and elements may have used any of our builds. Put on one zero, their energies agreed within 0.13 meV per atom in nine of ten, but about one magnetic run in fifty ended in another state."}, "notes": ["The moments are spins alone, and a site's is that within a sphere whose radius is about 0.4 of its atom's shortest bond.", "Moments that are too large can reverse the polarisation's sign, as they do in iron.", "In our tests r²SCAN made most magnetic metals' net moments too large, a few by over half. A weak moment can be several times too large, and even a large one may not be real."], "caution": "Some of these results are doubtful; see the notes after them.", "values": {"magnetic_order": "ferromagnetic", "kind_of_order_is_decided_in_this_method": false, "net_moment_μB_per_formula_unit": 1.79, "magnetisation_T": 0.2, "site_moments_μB": {"Ni": 1.13, "Rh": 0.21}, "spin_polarisation_at_fermi_level_percent": -37, "list_of_orders_from_another_structure_or_filling": [{"order": "spins opposed in half of the Ni–Ni pairs at 4.20 Å and none at 5.91 Å", "energy_meV_per_magnetic_atom": -12.2}, {"order": "parallel spins", "energy_meV_per_magnetic_atom": 0}, {"order": "spins opposed in none of the Ni–Ni pairs at 4.20 Å and all at 5.91 Å", "energy_meV_per_magnetic_atom": 3.2}, {"order": "spins opposed in half of the Ni–Ni pairs at 4.20 Å and all at 5.91 Å", "energy_meV_per_magnetic_atom": 20}, {"order": "spins opposed in all of the Ni–Ni pairs at 4.20 Å and all at 5.91 Å", "energy_meV_per_magnetic_atom": 33}]}, "structure": {"cell": {"a": 4.194, "c": 5.929}, "sites": [["Ni", "1a", 0, 0, 0], ["Rh", "4i", 0, 0.5, 0.2517], ["Al", "1b", 0, 0, 0.5], ["Al", "1c", 0.5, 0.5, 0], ["Al", "1d", 0.5, 0.5, 0.5]], "relaxed_in": "r²SCAN", "starting_structure": "a calculated one from the Alexandria database"}, "ground_state": {"method": "r²SCAN", "program": "our DFT code", "energy_above_hull_meV_per_atom": 5}, "repeats": [{"of": "relaxation and ground state", "report": ["VASP relaxed NiRh₄Al₃ again in r²SCAN, from our DFT code's structure but with its own starting spins, with VASP's own PAW files and energies of the elements. Our DFT code's values are in brackets.", "It has space group P4/mmm, with a = 4.194 Å (4.194 Å), c = 5.927 Å (5.929 Å).", "Formation energy: −0.883 eV per atom (−0.886).", "Volume: 13.03 Å³ per atom (13.04).", "Gap: 0.00 eV (0.00).", "Net moment: 0.00 μB per formula unit (1.79).", "Largest site moment: 1.12 μB (1.13).", "Magnetism: antiferromagnetic, with no net moment. Spins are opposed in half of the Ni–Ni pairs at 4.19 Å and in 2/3 at 5.93 Å. The spins form alternating (100) layers, 4.2 Å apart. The moments within atomic spheres, whose radii are about 0.4 of each atom's shortest bond and so grow with it, are Ni ±1.12; Rh ±0.14 and 0.00 μB.", "This is the lowest state found from seven collinear starts. On the structure relaxed from parallel spins, rougher runs with fewer k-points give the states these energies in meV per Ni, by the share of Ni–Ni pairs that are opposed: this order (half at 4.20 Å, none at 5.91 Å and all at 5.93 Å), −19.1; parallel, 0; none at 4.20 Å, all at 5.91 Å and none at 5.93 Å, +4.2; all at 4.20 Å, all at 5.91 Å and none at 5.93 Å, +36. With each relaxed and with the full k-points, this state lies 18.0 meV per Ni below parallel spins. The list leaves out further states, from +74 up."], "run_times": {"this_calculation": ["VASP, r²SCAN single point, 8 runs (light settings): from 4.0 min (8 atoms, 75 k-points, spin-polarised) to 50 min (16 atoms, 144 k-points, spin-polarised) on 4 vCPUs, summing to 4.0 h.", "VASP, r²SCAN single point, 5 runs (spin-polarised): from 10 min (16 atoms, 144 k-points, light settings) to 34 min (8 atoms, 490 k-points) on 16 vCPUs (AMD EPYC), summing to 89 min.", "The learned potential PET-OMat, finite-difference Hessian to precondition DFT's relaxation, 3 runs: from 9 s to 13 s (both of those: 16 atoms) on 4 vCPUs (Intel Xeon), summing to 34 s.", "VASP, r²SCAN relaxation, 2 runs (spin-polarised, 2 steps): 16 min (16 atoms, 96 k-points) and 17 min (8 atoms, 245 k-points) on 16 vCPUs (AMD EPYC).", "VASP, r²SCAN relaxation (16 atoms, 210 k-points, spin-polarised, 2 steps): 13 min on 32 vCPUs (AMD EPYC).", "VASP, r²SCAN single point with band energies (16 atoms, 210 k-points, bands at 135 k-points, spin-polarised): 49 min on 16 vCPUs (AMD EPYC).", "Together these used 69 vCPU-hours."]}}], "notes_on_the_results": {"notes": ["By their coarse meshes of k-points, the list's energies can be several meV off.", "The runs in the list of orders had another structure, spin state or filling of the orbitals than the ground state, so their energies don't measure the coupling of its spins.", "The polarisation is averaged over about 0.1 eV, and is negative since it favours the minority spin.", "The magnetic order is undecided, since an order that lay near or below parallel spins in rougher runs has no final run on this structure. The values are for the lowest that has one.", "This is the lowest state found from seven collinear starts. The list's distances and energies, per Ni, are from rougher runs with fewer k-points, on the structure to which parallel spins first relaxed. With the two compared states relaxed and with the full k-points, the best other state lies 37 meV per Ni higher. The list leaves out further states, from +57 up.", "Parallel spins gain 51 meV per Ni by a distortion that changes the crystal's symmetry, to which an opposed order led.", "Another order, which lay 3.2 meV per Ni above parallel spins in the rougher runs, has no final run on this state's structure. So their lead may be smaller."]}}